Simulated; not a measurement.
{"formula": "BaAgCoF6", "space_group": "P1", "property": "relaxed structure and formation energy", "method": {"name": "r²SCAN+U (U = 2.3 eV on Co)", "program": "dft", "known_error": "On oxides and halides with a U in our tests, it missed measured formation enthalpies by 0.03 eV per atom and volumes by 1% on average. Its competing phases and elements may have used any of our builds. Put on one zero, their energies agreed within 0.13 meV per atom in nine of ten, but about one magnetic run in fifty ended in another state."}, "notes": ["A learned potential took the relaxation's first steps, and DFT finished it. No distortion of lower symmetry was looked for, except any that an order of spins or orbitals brings, so the crystal may be unstable against one.", "The hull is built from a list of measured and predicted phases of these elements, in the same method. Most of those were relaxed by a learned potential and then loosely by DFT, which in a few left the potential's cell as it was.", "The energies of the metals with a U, and of O₂, F₂ and Cl₂, each have a shift that is fitted to measured formation enthalpies.", "In our tests on fluorides of Cr and Co, the method favoured the metal's higher valence by about 0.2 eV per metal atom, which bears on the energy above the hull.", "A label such as F1 counts that element's sites, in the structure's order.", "The formation energy is relative to fcc Ag, bcc Ba, Co's fitted energy and F₂'s fitted energy.", "Our list of phases has no other structure of this formula, so none was compared.", "Its gap is called direct or indirect in the zone of the magnetic cell, which is twice as large as the crystal's primitive cell and folds its bands.", "In our tests on five chlorides and bromides, the gap in r²SCAN with a U was up to 1.5 eV too narrow. We have tested no fluoride, whose gap may be several eV too narrow.", "r²SCAN+U can choose the wrong magnetic order, or give one to a crystal that really has none.", "With a U, an order of the d orbitals can distort a crystal far more than it really does."], "caution": "Some of these results are doubtful; see the notes after them.", "structure": {"cell": {"a": 4.513, "b": 5.594, "c": 5.594, "alpha": 61.21, "beta": 89.8, "gamma": 89.51}, "sites": [["Ag", "1a", 0, 0, 0], ["Ba", "1a", 0.53, 0.6694, 0.6748], ["Co", "1a", 0.2258, 0.3326, 0.3377], ["F", "1a", 0.0101, 0.9944, 0.545], ["F", "1a", 0.0118, 0.4475, 0.9959], ["F", "1a", 0.4558, 0.6684, 0.1509], ["F", "1a", 0.4593, 0.1963, 0.6709], ["F", "1a", 0.4742, 0.1533, 0.2071], ["F", "1a", 0.9977, 0.5378, 0.4512]], "relaxed_in": "r²SCAN+U (U = 2.3 eV on Co)", "before_relaxation": {"source": "a calculated one from the Alexandria database", "space_group": "P312", "cell": {"a": 5.835, "c": 5.21}, "sites": [["Ag", "1a", 0, 0, 0], ["Ba", "1d", "1/3", "2/3", 0.5], ["Co", "1e", "2/3", "1/3", 0], ["F", "6l", 0.4037, 0.0686, 0.7937]]}}, "values": {"formation_energy_eV_per_atom": -2.647, "energy_above_hull_meV_per_atom": 20, "band_gap_eV": 1.7, "gap_is_direct": true, "least_direct_gap_eV": 1.7, "density_g_per_cm3": 5.61, "volume_Å3_per_atom": 13.75, "magnetic_order": "antiferromagnetic", "kind_of_order_is_decided_in_this_method": true, "net_moment_μB_per_formula_unit": 0.0, "dimensions_of_bonding": 3, "is_polar": true, "nearest_neighbours_Å": {"Co–F": 1.86, "Ag–F": 2.49, "Ba–F": 2.68}, "neighbours": {"Ag": "12 F at 2.49 to 3.10 Å [AgF₁₂ anticuboctahedron]", "Ba": "12 F at 2.68 to 3.00 Å [BaF₁₂ anticuboctahedron]", "Co": "6 F at 1.86 to 1.96 Å [CoF₆ octahedron, angles 83 to 96°]", "F1, F2 and F6": "1 Co at 1.86 to 1.95 Å, 1 Ag at 2.49 to 2.60 Å and 2 Ba at 2.70 to 2.97 Å", "F3": "1 Co at 1.96 Å, 2 Ag at 2.61 and 2.96 Å and 2 Ba at 2.68 and 2.95 Å", "F4 and F5": "1 Co at 1.87 to 1.95 Å, 2 Ag at 2.64 to 2.93 Å and 2 Ba at 2.68 to 3.00 Å"}, "shortest_distances_of_other_pairs_Å": {"Ag–Co": 3.39, "Ba–Co": 3.52, "Ag–Ba": 3.82}, "lowest_mixture_of_other_formulas": [{"formula": "BaCoF5", "space_group": "P2_12_12_1", "share_of_atoms": 0.778, "formation_energy_eV_per_atom": -3.095, "structure_is_by_analogy": true}, {"formula": "AgF", "space_group": "P6_3/mmc", "share_of_atoms": 0.222, "formation_energy_eV_per_atom": -1.169, "structure_is_from": "our own calculations"}], "energy_above_that_mixture_meV_per_atom": 20}, "notes_on_the_results": {"notes": ["The crystal's relaxation began in space group P312 with 9 atoms in the primitive cell, and didn't keep that symmetry.", "Through its 12 F, Ag shares faces with 2 Ag, 6 Ba and 3 Co, and corners with 6 Ag and 3 Co. Through its 12 F, Ba shares faces with 6 Ag, 2 Ba and 3 Co, and corners with 6 Ba and 3 Co. Through its 6 F, Co shares faces with 3 Ag and 3 Ba, and corners with 3 Ag and 3 Ba.", "The AgF in the mixture lies 20 meV per atom below a measured form, which is in space group Fm-3m (COD 9008598).", "Against the structure on which the magnetic orders were first compared, the lowest one's relaxation strains the crystal by up to 1.3% and shifts atoms by up to 0.84 Å.", "Occupations of the d shells' natural orbitals, out of 1 for each spin, with U = 2.3 eV on Co: Co, majority 1.00 × 3, 0.99 × 2 and minority 1.00, 0.31, 0.20, 0.12, 0.11.", "The electrons with a U may settle in several states, and this is the lowest that a search found in this cell. The orbitals with a U have less symmetry than the starting structure, and the atoms were free to follow."]}, "run_times": {"relaxation_and_ground_state": ["The learned potential PET-OMat, first guess at the structure, which DFT may not use (9 atoms): 7 s on 4 vCPUs (Intel Xeon).", "r²SCAN+U single point, 2 runs (9 atoms, 80 k-points, spin-polarised): 22 to 28 s each on 4 vCPUs (AMD EPYC).", "r²SCAN+U search for the lowest filling of the orbitals, 4 runs (spin-polarised, light settings): from 2.0 min to 13 min (both of those: 9 atoms, 3×3×3 k-mesh) on 4 vCPUs, summing to 24 min.", "r²SCAN+U single point, 37 runs: from 9 s (18 atoms, 24 k-points, light settings) to 8.3 min (9 atoms, 192 k-points, spin-polarised, light settings) on 4 vCPUs, summing to 43 min.", "r²SCAN+U single point, 16 runs (18 atoms, spin-polarised): from 14 s (40 k-points) to 76 s (120 k-points) on 16 vCPUs (AMD EPYC), summing to 9.6 min.", "r²SCAN+U relaxation, 2 runs (9 atoms, 80 k-points): 12 s (5 steps) and 47 s (spin-polarised, 9 steps) on 4 vCPUs (AMD EPYC).", "r²SCAN+U relaxation, 17 runs: from 8 s (9 atoms, 392 k-points, 2 steps) to 85 s (18 atoms, 36 k-points, spin-polarised, 21 steps) on 16 vCPUs (AMD EPYC), summing to 10 min.", "r²SCAN+U single point with band energies, 2 runs (18 atoms, 160 k-points, spin-polarised): 47 s (bands at 52 k-points) and 74 s (bands at 155 k-points) on 16 vCPUs (AMD EPYC).", "Together these used 10 vCPU-hours."]}}